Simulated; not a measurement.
{"formula": "TlBaNpS4", "space_group": "I4mm", "property": "band gap", "method": {"name": "HSE06, without phonons or spin–orbit coupling", "program": "dft", "known_error": "We have no test on such magnets, and in our tests on four magnetic dioxides of actinides HSE06 missed the measured gap by 0.3 eV on average."}, "notes": ["Whether the gap is direct is judged in the zone of the magnetic cell, which is twice as large as the crystal's primitive cell and folds its bands.", "Spin–orbit coupling, which is left out, may narrow this gap.", "In our tests on 202 insulators with thallium, it took 0.15 eV off the gap in the median, and up to 1.0.", "The remaining notes are on the crystal's structure and ground state.", "A partly filled 5f shell has several states in r²SCAN, and a calculation can end in one that is up to 0.1 eV per atom above the lowest, with another gap and another ranking of the magnetic orders.", "The ground state's moments on neptunium are the spins alone, without the orbital moments that spin–orbit coupling brings. The real moments on neptunium, and their order, may be quite different, or they may vanish.", "r²SCAN puts the filled 5f levels of neptunium too high and the empty ones too low, so the real gap may be much wider than r²SCAN's.", "r²SCAN+rVV10 can choose the wrong magnetic order, or give one to a crystal that really has none."], "caution": "The crystal's structure or ground state is in some doubt; see the notes after the results.", "structure": {"cell": {"a": 5.187, "c": 15.464}, "sites": [["Tl", "2a", 0, 0, 0], ["Ba", "2a", 0, 0, 0.2785], ["Np", "2a", 0, 0, 0.639], ["S", "2a", 0, 0, 0.4782], ["S", "2a", 0, 0, 0.8037], ["S", "4b", 0, 0.5, 0.1473]], "relaxed_in": "r²SCAN+rVV10", "starting_structure": "a calculated one from the Alexandria database"}, "values": {"band_gap_eV": 1.48, "gap_type": "indirect, but nearly direct", "least_direct_gap_eV": 1.49, "band_gap_with_spin_orbit_eV": null}, "ground_state": {"method": "r²SCAN+rVV10", "program": "dft", "energy_above_hull_meV_per_atom": 151, "band_gap_eV": 0.73, "band_gap_with_spin_orbit_eV": 0.55, "magnetic_order": "antiferromagnetic", "kind_of_order_is_decided_in_this_method": false}, "notes_on_the_results": {"notes": ["HSE06 with spin–orbit coupling isn't set up here for magnets. The change that the coupling makes in r²SCAN+rVV10 would leave a gap of 1.31 eV, but what it does to this partly filled shell there needn't hold in HSE06.", "The remaining notes are on the crystal's structure and ground state.", "The magnetic order is undecided, since the states that were compared may fill their orbitals differently.", "In its magnetic order, a distortion strains the crystal by up to 0.5% and shifts atoms by up to 0.03 Å, which is averaged out in the structure that is given.", "A run with spin–orbit coupling can settle in several states, so it was started both afresh and from the saved density of a run without the coupling. The start from the density gives the values with the coupling, since it ended 89 meV per Np atom below the fresh start, which had a gap of 0.11 eV. These starts can't rule out a still lower state. Each run that read the density was on the DFT code, and its time includes a repeat of the run that saved it."]}, "run_times": {"this_property": ["HSE06 single point with band energies, 2 runs (14 atoms, 24 k-points, bands at 4 k-points, spin-polarised): 14 to 40 min each on 16 vCPUs (Intel Xeon).", "PBEsol+U single point, 3 runs (14 atoms, 9 k-points, spin-polarised): 13 to 58 s each on 4 vCPUs (Intel Xeon), summing to 96 s.", "PBEsol+U search for the lowest filling of the orbitals (14 atoms, 9 k-points, spin-polarised, light settings): 2.2 min on 4 vCPUs (Intel Xeon).", "Together these used 15 vCPU-hours."]}}